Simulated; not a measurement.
{"formula": "Mg3TeSe2", "space_group": "Cc", "property": "doping limits", "method": {"name": "r²SCAN+rVV10 supercells of the charged native defects, at one k-point, corrected for their size, and set against HSE06's band edges", "program": "VASP 6.6.1, with our DFT code for the band edges and the permittivity, and pydefect 0.10.1 for the correction", "known_error": "Where two crystals' limits differed by 0.75 eV or more, the one with the lower value had reached the higher measured carrier density in 26 of 26 p-type pairs, mostly against three oxides, and 36 of 47 n-type ones, and in wide gaps the limits can be too hopeful by 0.7 eV or more."}, "notes": ["The limits are from vacancies of Mg, Te and Se; interstitial Mg, Te and Se; the antisites Se on Mg, Te on Mg, Mg on Se and Mg on Te. Net charges are in brackets, with any spin. With its electrons paired, each is taken at its usual charges, or, if it has none, at growing charges of both signs, up to one that is too great for it, and beyond 4 only as far as its ions' full charges lead. Unpaired electrons are tried where one of those states has a level for them. A listed state needn't be the defect's stable one anywhere in the gap, and at a high charge may include carriers that the host traps beside it. The supercell has 48 atoms, and its images lie 11.4 Å apart. There, at one mean-value k-point, away from Γ, VASP relaxed 92 defect structures with PBEsol, and then, with r²SCAN+rVV10, each defect's best at each charge that it held. A relaxation stops, often at its first step in the second functional, once it is predicted to gain under 4 meV more in the first or 8 meV in the second, and that gain is counted. One that runs out of steps may have up to 50 meV left. The size correction (after Kumagai and Oba) uses a static permittivity of 6.9 to 7.0 by axis.", "A limit is the Fermi level at which the first of these native defects costs nothing, and says nothing of whether a dopant dissolves or is shallow.", "The remaining notes are on the crystal's structure and ground state.", "The gap in r²SCAN+rVV10 is typically 20 to 30% too narrow, by our tests.", "With spin–orbit coupling a gap in r²SCAN+rVV10 is usually too narrow, so it needn't be nearer the real one than the gap without."], "caution": "Some of these results are doubtful; see the notes after them.", "values": {"host_band_gap_eV": 3.24, "p_type_limit_above_valence_band_eV": 0.41, "n_type_limit_below_conduction_band_eV": -0.51, "growth_for_these_limits": "the best for each doping"}, "structure": {"cell": {"a": 7.461, "b": 12.939, "c": 7.452, "beta": 109.3}, "sites": [["Mg", "4a", 0, 0.0824, 0], ["Mg", "4a", 0.0262, 0.239, 0.5018], ["Mg", "4a", 0.031, 0.4057, 0.0222], ["Te", "4a", 0.3934, 0.086, 0.1308], ["Se", "4a", 0.3928, 0.2544, 0.6339], ["Se", "4a", 0.3947, 0.4175, 0.1332]], "relaxed_in": "r²SCAN+rVV10", "starting_structure": "a calculated one from the Alexandria database"}, "ground_state": {"method": "r²SCAN+rVV10", "program": "our DFT code", "energy_above_hull_meV_per_atom": 27, "magnetic_order": "none"}, "notes_on_the_results": {"notes": ["Aligned by the mean electrostatic potential, HSE06's valence-band top lies 0.30 eV below r²SCAN+rVV10's, and its conduction-band bottom 0.01 eV above r²SCAN+rVV10's, whose gap is 2.93 eV with the supercell's settings. These values leave out spin–orbit coupling, which narrows the ground state's gap by 0.13 eV. The chemical potentials are bounded by the crystal's competing phases, calculated in our DFT code with r²SCAN+rVV10 at 0 K. Any lower form of its own formula is ignored. These energies put the crystal 27 meV per atom above its competing phases of other formulas, which is within the functional's error, so it is taken as level with them, which narrows the chemical potentials' range or fixes them.", "p-type limit: 0.41 eV, counted from the valence-band top into the gap. With the Fermi level there, interstitial Mg (2+) costs nothing. This is with chemical potentials, counted from the elements at 0 K, of −1.97 eV for Mg, −0.09 eV for Te and −0.98 eV for Se, in equilibrium with solid MgSe from the Materials Project, solid MgTe from the Materials Project and solid MgTe₂ from the Materials Project.", "In that growth, with the Fermi level at the valence-band top, the formation energies, in the order in which the donors would pin it, are −0.83 eV for interstitial Mg (2+), 0.42 eV for Te on Mg (2+), 0.43 eV for the Te vacancy (2+), 0.46 eV for the Se vacancy (2+), 1.24 eV for Mg on Se (4+), 2.00 eV for Mg on Te (4+), 2.01 eV for Mg on Te (3+, spin 1/2), 2.03 eV for Mg on Se (3+, spin 1/2), 1.81 eV for Se on Mg (2+), 0.95 eV for Te on Mg (+, spin 1/2), 2.57 eV for Mg on Se (2+), 2.64 eV for Mg on Te (2+), 2.09 eV for the Se vacancy (+, spin 1/2), 2.13 eV for Se on Mg (+, spin 1/2), 4.64 eV for Mg on Se (+, spin 1/2) and 4.80 eV for Mg on Te (+, spin 1/2). For a lower form of Mg on Te (4+) there is only a rough estimate from PBEsol, by which it would pin the Fermi level later. Interstitial Mg (2+) has 2 Se at 2.55 Å and 2 Te at 2.71 Å.", "n-type limit: −0.51 eV, counted from the conduction-band bottom into the gap, and so inside the band. Only with the Fermi level there would the Mg vacancy (2−) cost nothing. In a gap this wide, the error in that edge leaves it open whether n-type doping is hindered. This is with chemical potentials, counted from the elements at 0 K, of 0.00 eV for Mg, −2.06 eV for Te and −2.95 eV for Se, in equilibrium with elemental Mg, solid MgSe from the Materials Project and solid MgTe from the Materials Project.", "In that growth, with the Fermi level at the conduction-band bottom, the formation energies, in the order in which the acceptors would pin it, are 1.02 eV for the Mg vacancy (2−), 2.02 eV for the Se vacancy (2−), 2.26 eV for the Te vacancy (2−), 5.68 eV for Se on Mg (4−), 4.39 eV for Mg on Se (3−, spin 1/2), 1.49 eV for the Se vacancy (−, spin 1/2), 5.95 eV for Mg on Se (4−), 3.00 eV for interstitial Se (2−), 6.12 eV for Mg on Te (4−), 4.73 eV for Mg on Te (3−, spin 1/2), 3.32 eV for Mg on Se (2−), 1.77 eV for the Te vacancy (−, spin 1/2), 3.54 eV for interstitial Te (2−), 3.67 eV for Mg on Te (2−), 5.58 eV for Se on Mg (3−, spin 1/2), 4.71 eV for Se on Mg (2−), 2.47 eV for the Mg vacancy (−, spin 1/2), 3.19 eV for Mg on Te (−, spin 1/2), 3.23 eV for Mg on Se (−, spin 1/2), 3.76 eV for interstitial Se (−, spin 1/2), 4.13 eV for interstitial Te (−, spin 1/2) and 5.78 eV for Se on Mg (−, spin 1/2). Where a defect costs more at a greater charge, by these energies it never takes that charge with the Fermi level in the gap. For a lower form of Se on Mg (4−) there is only a rough estimate from PBEsol, by which it would pin the Fermi level later. Around the Mg vacancy (2−), its 2 nearest Se (at first 2.57 Å away) move about 0.05 Å inwards, and its 2 nearest Te (at first 2.77 Å away) move about 0.2 Å inwards.", "HSE06 often falls short in a gap this wide. DD-RSH-CAM, a hybrid whose exact exchange follows the crystal's screening in r²SCAN, puts the band edges 4.0 eV apart, by our DFT code and without spin–orbit coupling. With its edges in place of HSE06's, the same defects would give a p-type limit of 0.84 eV and an n-type limit of −0.14 eV. In our tests on four oxides and nitrides, published n-type limits lay within about 0.2 eV of DD-RSH-CAM's, and three p-type ones between the two hybrids'.", "Se on Mg (4+), Se on Mg (3+), Te on Mg (4+) and Te on Mg (3+) are left out, since each doesn't hold that charge here, and takes electrons from the valence band or from distant atoms. Whether a defect holds a charge was tested only in PBEsol or r²SCAN, so a state that is left out might be held with the Fermi level between r²SCAN's band edge and HSE06's."]}, "run_times": {"this_property": ["Our DFT code, r²SCAN single point, 2 runs (12 atoms): 14 s (3×3×3 k-mesh) and 37 s (5×5×5 k-mesh) on 4 vCPUs (AMD EPYC).", "Our DFT code, r²SCAN single point with band energies (12 atoms, 3×3×3 k-mesh, bands at 77 k-points): 17 s on 16 vCPUs (AMD EPYC).", "Our DFT code, r²SCAN single point with band energies, 2 runs (12 atoms): 19 s (3×3×3 k-mesh, bands at 10 k-points) and 27 s (4×4×4 k-mesh, bands at 4 k-points) on 4 vCPUs (AMD EPYC).", "Our DFT code, HSE06 single point with band energies (12 atoms, 3×3×3 k-mesh, bands at 2 k-points): 2.1 min on 16 vCPUs (AMD EPYC).", "Our DFT code, r²SCAN DFPT Γ-point phonons, permittivity and Born charges with their ground state (12 atoms, 3×3×3 k-mesh, further k-points of its own for the field's response): 74 s on 16 vCPUs (AMD EPYC).", "pydefect, finite-size charge corrections, 130 runs: 2 to 4 s each on 4 vCPUs, summing to 5.8 min.", "Our DFT code, r²SCAN DFPT permittivity and Born charges with their ground state (12 atoms, 60 k-points, further k-points of its own for the field's response): 62 s on 16 vCPUs (AMD EPYC).", "Our DFT code, RPA@r²SCAN dielectric matrix at one q-point with its ground state (12 atoms, 3 k-points, 1,416 empty bands, 150 eV screening cutoff): 58 s on 16 vCPUs (AMD EPYC).", "Our DFT code, DD-RSH-CAM single point (12 atoms, 3×3×3 k-mesh): 70 s on 16 vCPUs (AMD EPYC).", "Our DFT code, DD-RSH-CAM's screened stand-in single point with band energies (12 atoms, 3×3×3 k-mesh, bands at 2 k-points): 2.0 min on 16 vCPUs (AMD EPYC).", "Its runs, timed or not, include those on the perfect crystal, and any on an element, but not those behind its hull of competing phases."]}}